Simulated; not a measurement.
{"formula": "GdAlO3", "space_group": "Pnma", "property": "the elastic constants, and the bulk, shear and Young's moduli, in a hybrid", "method": {"name": "small strains in a hybrid, starting from the crystal as relaxed in r²SCAN0", "program": "dft", "run_in": "r²SCAN0", "as_run": ["The DFT code strained the relaxed crystal in r²SCAN0. Its stresses aren't corrected for its coarse k-mesh, since r²SCAN may not hold this insulator's state."], "in_general": "The crystal is strained slightly along each independent direction, in the hybrid that relaxed it and its own magnetic order. Each cell's atoms are relaxed on a coarse k-mesh, and r²SCAN's change of stress on a fine one corrects for that, except in a magnetic or correlated insulator, or where a strain nearly closes r²SCAN's gap. The moduli are Hill's means at 0 K. The DFT code relaxes the crystal and each strained cell's atoms, and gives the stresses. Our own scripts combine them and fit the constants."}, "caution": "Some of these results are doubtful; see the notes after them.", "structure": {"cell": {"a": 5.276, "b": 7.403, "c": 5.225}, "sites": [["Gd", "4c", 0.0381, 0.25, 0.4916], ["Al", "4a", 0, 0, 0], ["O", "4c", 0.4859, 0.25, 0.572], ["O", "8d", 0.2159, 0.5383, 0.7163]], "relaxed_in": "r²SCAN0", "starting_structure": "a measured one from the Crystallography Open Database"}, "values": {"bulk_modulus_in_GPa": 214, "shear_modulus_in_GPa": 132, "Young's_modulus_in_GPa": 328}, "notes_on_the_results": {"notes": ["The DFT code strained the relaxed crystal in r²SCAN0. Its stresses aren't corrected for its coarse k-mesh, since r²SCAN may not hold this insulator's state.", "Elastic constants in GPa (atoms relaxed under strains of about 1%, x along a and y in the plane of a and b): C₁₁ = 322, C₁₂ = 129, C₁₃ = 126, C₂₂ = 370, C₂₃ = 161, C₃₃ = 421, C₄₄ = 158, C₅₅ = 110, C₆₆ = 170.", "A polycrystal, by Hill's mean: bulk modulus 214 GPa, shear modulus 132 GPa, Young's modulus 328 GPa, Poisson's ratio 0.24."]}, "run_times": {"this_calculation": ["r²SCAN0 relaxation in a fixed cell for the elastic constants, 7 runs (20 atoms, 3×3×3 k-mesh, spin-polarised): from 3.6 min (4 steps) to 12 min (5 steps) on 16 vCPUs, summing to 65 min."]}}